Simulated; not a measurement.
{"series": "Loss of F from BFZ2 as a radical, in the gas", "what_changes": "the ligand Z, which stays", "about": "These values are gathered from the members' own records, and the series may have further members that aren't given here. A pair of members is compared in the methods that have both. The methods disagree on it if two put it in opposite orders, each by more than any stated margin, and it's otherwise too close to tell if one is within that margin. Signs are counted likewise. A percentage is null where the mean size is within the margin. Agreement between methods doesn't show that they're right.", "quantities": [{"quantity": "the reaction's enthalpy at 298 K, in kJ/mol", "methods_and_checks": ["Single points, in Gaussian bases, on PBE0-D3(BJ) structures, with shared vibrational and spin–orbit terms. CCSD(T) is in a triple-zeta basis, with MP2's correction to quadruple zeta. A member may never have been made. The check that follows covers only the members that are marked as within it. On 36 measured main-group bond enthalpies (nearly all to H, halogens or alkyls, and none of them to Ga or In), ωB97M-V is off by a mean of 10 kJ/mol (3.1%), and passes the marks that were set beforehand."], "members": [{"member": "BH2F (Z = H)", "ωB97M-V": 711.2, "PBE0-D3(BJ)": 691.9, "r²SCAN-D4": 692.3, "ωB97M(2)": 705.6, "CCSD(T)": 704.0}, {"member": "BMe2F (Z = Me)", "ωB97M-V": 712.9, "PBE0-D3(BJ)": 689.0, "r²SCAN-D4": 690.5, "ωB97M(2)": 708.2, "CCSD(T)": 707.6}, {"member": "BF3 (Z = F)", "ωB97M-V": 712.7, "PBE0-D3(BJ)": 691.0, "r²SCAN-D4": 692.6, "ωB97M(2)": 705.4, "CCSD(T)": 710.5}, {"member": "BFCl2 (Z = Cl)", "ωB97M-V": 695.8, "PBE0-D3(BJ)": 670.8, "r²SCAN-D4": 671.6, "ωB97M(2)": 689.0, "CCSD(T)": 686.4}, {"member": "BF(OH)2 (Z = OH, hydroxo)", "ωB97M-V": 705.2, "PBE0-D3(BJ)": 683.0, "r²SCAN-D4": 684.5, "ωB97M(2)": 698.9, "CCSD(T)": 701.6}], "agreement": {"margin": 4.0, "all methods": {"on_each_member's_sign": {"agree": 5, "disagree": 0}, "on_each_pair's_order": {"agree": 6, "disagree": 0, "too_close_to_tell": 4}}, "PBE0-D3(BJ) against ωB97M-V": {"on_each_member's_sign": {"agree": 5, "disagree": 0}, "on_each_pair's_order": {"agree": 7, "disagree": 0, "too_close_to_tell": 3}, "mean_difference": -22.4, "mean_absolute_difference_as_percent_of_the_mean_size": 3.2, "mean_absolute_difference_in_changes_between_members_as_percent_of_their_mean_size": 32.6}, "r²SCAN-D4 against ωB97M-V": {"on_each_member's_sign": {"agree": 5, "disagree": 0}, "on_each_pair's_order": {"agree": 7, "disagree": 0, "too_close_to_tell": 3}, "mean_difference": -21.3, "mean_absolute_difference_as_percent_of_the_mean_size": 3.0, "mean_absolute_difference_in_changes_between_members_as_percent_of_their_mean_size": 30.9}, "ωB97M(2) against ωB97M-V": {"on_each_member's_sign": {"agree": 5, "disagree": 0}, "on_each_pair's_order": {"agree": 7, "disagree": 0, "too_close_to_tell": 3}, "mean_difference": -6.14, "mean_absolute_difference_as_percent_of_the_mean_size": 0.9, "mean_absolute_difference_in_changes_between_members_as_percent_of_their_mean_size": 15.3}, "CCSD(T) against ωB97M-V": {"on_each_member's_sign": {"agree": 5, "disagree": 0}, "on_each_pair's_order": {"agree": 6, "disagree": 0, "too_close_to_tell": 4}, "mean_difference": -5.54, "mean_absolute_difference_as_percent_of_the_mean_size": 0.8, "mean_absolute_difference_in_changes_between_members_as_percent_of_their_mean_size": 43.2}}}, {"quantity": "the length of the bond that breaks, in Å", "methods_and_checks": ["Relaxed in PBE0-D3(BJ), in the DFT code. On 33 measured gas-phase bond lengths, PBE0-D3(BJ) is off by a mean of 0.009 Å (0.5%), and passes the marks that were set beforehand."], "members": [{"member": "BH2F (Z = H)", "PBE0-D3(BJ)": 1.317}, {"member": "BMe2F (Z = Me)", "PBE0-D3(BJ)": 1.338}, {"member": "BF3 (Z = F)", "PBE0-D3(BJ)": 1.311}, {"member": "BFCl2 (Z = Cl)", "PBE0-D3(BJ)": 1.31}, {"member": "BF(OH)2 (Z = OH, hydroxo)", "PBE0-D3(BJ)": 1.333}]}]}